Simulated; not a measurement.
{"property": "capture of carriers at a defect's level", "host": "rutile TiO₂", "formula": "TiO2", "space_group": "P4_2/mnm", "defect": "Cu on a site of Ti", "symbol": "Cu_Ti", "level": "(+2/+1)", "series": ["Capture at the levels of Cu_Ti in rutile TiO₂", "Capture at the (+2/+1) level of Cu_Ti in rutile TiO₂, alone and with a neighbouring defect", "Capture at the (+2/+1) level of defects on a site of Ti in rutile TiO₂", "Capture at the (+2/+1) level of Cu on a cation's site, in several hosts"], "method": "Every value is calculated by DFT, and not measured, in our plane-wave PAW DFT code. Each is under its method's name: the screened hybrid HSE06; DD-r²SCAN, which is r²SCAN with a share of 1/ε∞ = 0.143 of unscreened exact exchange; the middle-range hybrid HISS; or plain r²SCAN, whose gap is too narrow. The cell has 144 sites, on r²SCAN's lattice, with one mean-value k-point and smooth cutoffs centred on 510 eV (HSE06 and HISS) and 540 eV (DD-r²SCAN and r²SCAN). Each charge's start came from a search of many sites, shapes and spins in r²SCAN and HSE06. HSE06 relaxed those starts. To find two states that a downhill path joins, one charge's structure is then given the other charge and relaxed. Each method relaxed both states at those spins, and followed each along the line through the minima, with closed shells kept unpolarised. Lower electronic states were searched for at both minima's structures, and not at the other points. The points take a looser SCF tolerance than the default, which moved a test's energy by under 0.2 meV. Where the carrier leaves its orbital on the defect, the difference of the two curves is extended as a straight line. Levels have Kumagai and Oba's correction (Phys. Rev. B 89, 195205), and count from that method's own band edges. The ions beyond the cell are added, as a second vibration that a point charge displaces, to the relaxation energies, Huang–Rhys factors, light, barriers and cross-sections. Cross-sections follow Alkauskas, Yan and Van de Walle (Phys. Rev. B 90, 075202), on each method's anharmonic curves. All take HSE06's electron–phonon coupling with the bands within 26 meV of the edge, uncorrected for the cell's charge, and a point charge's Sommerfeld factor at HSE06's harmonic mean mass. That analysis is by our own code. There is no spin–orbit coupling, dispersion term, vibrational entropy or narrowing of the gap by vibrations.", "lab_check": {"result": "This kind missed most of the marks that were set before it was compared with measurements. Only its levels passed. The figures are HSE06's, mostly for Si, Ge and GaN, and no gate oxide or silicon nitride was checked.", "levels": "Passed in HSE06 and DD-r²SCAN, and missed in the other two. 55 of 57 were found, and missed by 0.13 eV on average (10% of the gap), and by up to 0.67. DD-r²SCAN's missed by 0.13, HISS's by 0.18 and r²SCAN's by 0.28. Differences within a host missed by 0.14 eV, which is 90% of their mean size, though those over 0.2 eV had the right sign in 93% of pairs. The only three in oxides (Ga₂O₃ and ZnO) were all about 0.4 eV too shallow (34 to 71% of their depth). HSE06's gaps of GaN and AlN are 8% too narrow, and the other hybrids' 5 to 16% too wide. Oxides' gaps may be further off.", "relaxation_energies": "Missed. 20 were too large by 0.17 eV on average (53% of the measured mean), as an offset and not a factor, and the other hybrids' were larger still. In GaN about 0.07 eV of that comes from how the measured ones are defined. Changes within a host were good to 28%, and those over 0.1 eV had the right sign in 96% of pairs. Ten phonon energies were 37% too low, largely as they leave out the ions beyond the cell.", "light": "Missed. All 16 energies were too low, by 0.45 eV on average (17%; DD-r²SCAN's missed by 12% and HISS's by 11%) and by up to 1.3 in ZnO, though changes over 0.2 eV within a host all had the right sign. Ten widths in GaN were within 11% on average, but their order was unreliable.", "cross_sections": "Missed badly. 30 of 44 got a value. The 16 that release under three times their relaxation energy were off by a median factor of 10, and by up to 10⁵. The other 14 were off by a median factor of about 6,000, and by up to 10¹⁰ or more, nearly all too low, as were all 7 at attractive centres.", "barriers": "Missed. The cross-sections' own had a value for only 11, which missed by 0.02 eV on average, or as much as their size. Of the 16 classical barriers on the curves, 8 were under 0.1 eV, and the rest were 0.12 to 2.3 eV. So a high barrier or a small cross-section here doesn't show that the real capture is slow."}, "known_error": "A random sample, of 69 levels of 25 defects, was repeated in HSE06 in a cell about twice as large, at one k-point. In gaps over 2 eV the levels moved by 0.3% of the gap on average, the relaxation energies by 1.5% of their mean and the barriers by 5% of theirs. In narrower gaps those were 1.3%, 7% and 27%, the last mostly in a few cases. Cross-sections typically moved under twofold, but at worst by over 10⁵ (in Ge). By the later, fuller set of those repeats, about one in nine distances between the minima, and one in seven Huang–Rhys factors, moved by 10% or more. Searching 26 crossings in all coordinates changed their barriers by about 20% of their mean, and lowered 5 by over 0.1 eV. In a small cell, VASP's HSE06 repeated 172 sums of the two relaxation energies to 0.3% of their mean in the wider gaps, and to 0.5% in the narrower. In one more it ended in another electronic state, and was 55% higher. A barrier that rests on an extended curve is rough. Searching 47 defects again, with three times the random moves, found a state that was over 0.1 eV lower at 5 of their 154 stable charges (3%), all in oxides.", "definitions": "Q is the mass-weighted distance along the straight line from the higher charge's minimum (x = 0) to the lower's (x = 1). A charge's relaxation energy is its energy at the other's structure above its own minimum. Its phonon energy is from the cell's curvature along Q about that minimum, and its Huang–Rhys factor counts the phonons in its relaxation. A barrier on the curves is the least classical energy at which the two states meet, with the carrier at its band's edge. Tunnelling or a crossing off the line can make a real activation energy far lower, and a repulsive centre's field adds to it. Marcus's is (released − λ)²/4λ, for the mean relaxation energy λ, where the two are within twofold. A capture is inverted if it releases more than the final charge's relaxation energy. Light's energies are vertical ones, between the level and that band's edge. They're given where they lie in the gap and both charges keep the carrier on the defect, and don't show that it glows. A width is at half height, for a Gaussian. It takes one vibration along the line for all those in the cell, and so is narrower than they would give wherever soft and stiff ones both take part. A cross-section is for direct capture by many phonons alone, into one final structure, and is the coefficient over √(3kT/m), with the density-of-states mass. It leaves out capture through excited or hydrogen-like states, other vibrations, Auger capture and light, so a real one can be far larger. The carrier is taken to be in its band, though many oxides trap holes by themselves. A host's atom between the sites, with an empty site beside it, has sometimes just swung aside by about 1 Å, with its bonds whole. A small v is a vacancy.", "notes_with_values_in_HSE06_unless_they_name_another_method": ["This host has a very soft polar vibration, so its values depend more than most on the cell and the lattice.", "In this host HSE06 traps a hole with no defect, about 0.23 eV from its band's edge, and an electron about 0.21 eV from its own. So a defect binds one only by as much as its level is deeper than that.", "Some of these results are doubtful; see the notes after them."], "band_gap_eV": {"HSE06": 3.42, "DD-r²SCAN": 3.47, "HISS": 4.16, "r²SCAN": 2.22}, "level_above_valence_band_eV": {"HSE06": 0.36, "DD-r²SCAN": 0.44, "HISS": 0.87}, "distance_between_the_minima_u½Å": {"HSE06": 3.41, "DD-r²SCAN": 3.19, "HISS": 2.94}, "longest_move_of_an_atom_Å": {"HSE06": 0.22, "DD-r²SCAN": 0.21, "HISS": 0.22}, "part_of_each_relaxation_energy_from_ions_beyond_the_cell_eV": 0.26, "states": [{"charge": 2, "net_spin_μB": 5, "structure_in_HSE06": "One Cu lies on a 6-fold site of Ti, with 6 O at 1.95 to 1.97 Å.", "relaxation_is_a_rough_one_from_an_extended_curve_in": "HSE06, DD-r²SCAN and HISS", "relaxation_energy_eV": {"HSE06": 1.07, "DD-r²SCAN": 1.04, "HISS": 1.37}, "phonon_energy_meV": {"HSE06": 26, "DD-r²SCAN": 28, "HISS": 34}, "Huang_Rhys_factor": {"HSE06": 34.0, "DD-r²SCAN": 31.0, "HISS": 36.0}}, {"charge": 1, "net_spin_μB": 4, "structure_in_HSE06": "One Cu lies on a 6-fold site of Ti, with 6 O at 1.95 to 1.97 Å.", "relaxation_energy_eV": {"HSE06": 1.17, "DD-r²SCAN": 1.17, "HISS": 1.25}, "phonon_energy_meV": {"HSE06": 30, "DD-r²SCAN": 31, "HISS": 36}, "Huang_Rhys_factor": {"HSE06": 33.0, "DD-r²SCAN": 32.0, "HISS": 30.0}}], "electron_capture": {"reaction": "Cu_Ti(+2) + e⁻ → Cu_Ti(+1)", "centre": "attractive", "energy_released_eV": {"HSE06": 3.06, "DD-r²SCAN": 3.04, "HISS": 3.29}, "barrier_rests_on_an_extended_curve_in": "HSE06, DD-r²SCAN and HISS", "Marcus's_barrier_eV": {"HSE06": 0.84, "DD-r²SCAN": 0.85, "HISS": 0.75}, "emitted_light_eV": {"HSE06": 1.89, "DD-r²SCAN": 1.87, "HISS": 2.04}, "its_width_at_0_K_eV": {"HSE06": 0.49, "DD-r²SCAN": 0.5, "HISS": 0.51}, "doubts_on_the_cross_section": "The coupling along the line is very weak, as it is where symmetry forbids it, so other vibrations, or a band just past the edge, may carry the capture. An attractive centre often captures much faster through its hydrogen-like states.", "direct_multiphonon_cross_section_at_300_K_cm²": {"HSE06": "under 1e-24", "DD-r²SCAN": "under 1e-24", "HISS": "under 1e-24"}, "in_HSE06": {"coupling_eV_per_u½Å": 0.0004, "coupling_taken_at": "Cu_Ti(+2)", "Sommerfeld_factor_at_300_K": 1.3}}, "hole_capture": {"reaction": "Cu_Ti(+1) + h⁺ → Cu_Ti(+2)", "centre": "repulsive", "energy_released_eV": {"HSE06": 0.36, "DD-r²SCAN": 0.44, "HISS": 0.87}, "barrier_rests_on_an_extended_curve_in": "HSE06, DD-r²SCAN and HISS", "barrier_on_the_curves_eV": {"HISS": 0.05}, "Marcus's_barrier_eV": {"HSE06": 0.13, "DD-r²SCAN": 0.1, "HISS": 0.04}, "absorbed_light_that_frees_the_carrier_eV": {"HSE06": 1.53, "DD-r²SCAN": 1.61, "HISS": 2.12}, "direct_multiphonon_cross_section_at_300_K_cm²": {"HSE06": 3.8e-16, "DD-r²SCAN": 1.3e-15, "HISS": 6.2e-15}, "its_range_among_the_hybrids_in_decades": 1.2, "in_HSE06": {"coupling_eV_per_u½Å": 0.045, "coupling_taken_at": "Cu_Ti(+2)", "Sommerfeld_factor_at_300_K": 0.79, "coefficient_at_300_K_cm³_per_s": 2.7e-09, "cross_section_cm²": {"150 K": 4.7e-17, "450 K": 9.8e-16}, "its_activation_energy_near_300_K_eV": 0.07}}, "agreement_between_methods": {"the_level_lies": {"in the gap's lower half": "HSE06, DD-r²SCAN and HISS"}, "the_lower_barrier_on_the_curves_is": {"the hole's": "HSE06, DD-r²SCAN and HISS"}, "the_electron's_capture_is": {"inverted": "HSE06, DD-r²SCAN and HISS"}, "the_hole's_capture_is": {"not inverted": "HSE06, DD-r²SCAN and HISS"}, "range_of_λ_among_the_hybrids_as_percent_of_its_mean": 17}, "atoms_in_HSE06": {"orbital_that_takes_the_carrier": "By Löwdin's projections at x = 0.5 and one k-point, which can make like atoms differ, it has 63% on O2 (mostly p), and 5% on the half of the atoms that is furthest from the defect.", "bonds_and_near_distances_that_change_most_Å_from_+2_to_+1": ["O2–Ti1 2.123 → 1.896", "Ti2–O2 2.123 → 1.910", "Ti2–O10 1.848 → 2.024", "O9–Ti1 1.828 → 1.986", "Ti4–O7 2.074 → 1.952", "Ti3–O8 1.955 → 2.062"], "columns": "atom | place at x = 0, in Å from the defect's middle | move to x = 1, in Å | moments at x = 0 and 1, in μB | Bader charges likewise", "nearest_atoms": ["Cu1 | 0.00 0.00 0.00 | -0.01 0.02 -0.04 | 1.15 1.14 | 1.58 1.59", "O3 | 0.92 -0.92 1.45 | -0.01 0.01 -0.03 | 0.96 0.97 | -0.69 -0.68", "O4 | -1.36 -1.41 -0.03 | 0.00 -0.01 -0.01 | 0.16 0.14 | -1.14 -1.15", "O5 | 1.41 1.36 -0.01 | 0.01 0.01 -0.01 | 0.16 0.14 | -1.15 -1.15", "O6 | 0.92 -0.91 -1.48 | 0.01 0.00 -0.01 | 0.96 0.97 | -0.69 -0.68", "Ti1 | 0.02 -0.01 -3.19 | -0.10 0.13 0.11 | 0.00 0.00 | 2.42 2.44", "O7 | 1.38 1.34 -2.92 | 0.04 0.01 -0.06 | 0.06 0.03 | -1.22 -1.23", "Ti2 | -2.39 2.39 -1.53 | 0.11 -0.19 0.02 | 0.00 0.00 | 2.44 2.46", "O8 | -1.39 3.18 2.94 | 0.00 0.00 0.00 | 0.01 0.01 | -1.23 -1.23", "O9 | 0.92 -0.91 -4.50 | -0.01 0.02 0.03 | 0.00 0.00 | -1.20 -1.22", "Ti3 | 0.03 4.53 2.92 | 0.08 0.07 0.00 | 0.00 0.00 | 2.47 2.46", "O10 | -3.70 3.70 -1.51 | 0.03 -0.02 -0.01 | 0.00 0.00 | -1.22 -1.22", "Ti4 | 2.38 2.29 -4.47 | -0.01 -0.06 0.02 | 0.00 0.00 | 2.46 2.46", "Ti5 | 2.26 -2.37 -4.49 | -0.01 0.13 0.04 | 0.00 0.00 | 2.46 2.46"]}, "curves_in_HSE06": {"columns": "x | Q in u½Å | the cell's energy in eV above its own minimum, of Cu_Ti(+2) | of Cu_Ti(+1). Brackets mark a point that the curve leaves out, as one charge's electrons are changing their state there or before it, and a dash one that wasn't obtained.", "points": ["-1.43 | -4.87 | 2.638 | –", "-1.10 | -3.74 | 1.432 | –", "-0.75 | -2.57 | 0.627 | –", "-0.40 | -1.36 | 0.163 | (1.108)", "0.00 | 0.00 | 0.000 | 0.912", "0.25 | 0.85 | 0.057 | 0.545", "0.50 | 1.70 | 0.211 | 0.260", "0.75 | 2.56 | (0.357) | 0.071", "1.00 | 3.41 | (0.319) | 0.000", "1.36 | 4.64 | (0.499) | 0.181", "1.64 | 5.60 | (0.947) | 0.637", "1.92 | 6.53 | (1.739) | 1.437", "2.18 | 7.44 | (2.933) | 2.641"]}, "host_crystal": {"primitive_cell_Å": ["0.0000 0.0000 2.9532", "4.5962 0.0000 0.0000", "0.0000 4.5962 0.0000"], "supercell_matrix": [[3, 0, 2], [-3, 2, 0], [-3, 0, 2]], "nearest_image_Å": 12.8, "means_over_directions_in_r²SCAN": {"optical_permittivity": 7.0, "static_permittivity": 562.0, "mean_longitudinal_optical_phonon_meV": 95}, "masses_of_one_band_and_valley_in_HSE06": {"electron": {"density_of_states": 0.89, "harmonic_mean": 0.84}, "hole": {"density_of_states": 2.6, "harmonic_mean": 2.6}}}, "notes_on_the_results": {"notes_with_values_in_HSE06_unless_they_name_another_method": ["The search for starts, in HSE06 or r²SCAN, met a state well under its own lowest Cu_Ti(+2), at this charge or another, in which the host had rearranged further or another defect had formed. That state wasn't taken as a start.", "This Cu_Ti(+1) lies 0.04 eV above the lowest that was found at that charge. The level between the two charges' lowest states is at 0.32 eV from the valence band's edge.", "The search for starts, in HSE06 or r²SCAN, met a state well under its own lowest Cu_Ti(+1), at this charge or another, in which the host had rearranged further or another defect had formed. That state wasn't taken as a start.", "In r²SCAN a carrier spread over the cell on relaxing, so there are no values.", "With no defect, this host traps two holes in HSE06 as an O–O bond, and this level is little deeper than that, if at all. "]}, "run_times": ["HSE06 relaxation and search for lower electronic states in our DFT code, 3 runs (144 atoms): 30 to 49 s each on one H100.", "HSE06 in our DFT code: both charges' relaxations, the points of both curves, and the searches for lower electronic states (144 atoms): 227 s on one H100.", "HSE06 relaxation of the perfect supercell, and band edges in the primitive cell, in our DFT code (144 atoms): 18 s on one H200.", "HSE06 electron–phonon couplings with the band edges in our DFT code (144 atoms): 86 s on one H100.", "DD-r²SCAN in our DFT code: both charges' relaxations, the points of both curves, and the searches for lower electronic states (144 atoms): 250 s on one H100.", "DD-r²SCAN relaxation of the perfect supercell, and band edges in the primitive cell, in our DFT code (144 atoms): 30 s on one H200.", "HISS in our DFT code: both charges' relaxations, the points of both curves, and the searches for lower electronic states (144 atoms): 400 s on one H100.", "HISS relaxation of the perfect supercell, and band edges in the primitive cell, in our DFT code (144 atoms): 29 s on one H100.", "r²SCAN in our DFT code: both charges' relaxations, the points of both curves, and the searches for lower electronic states (144 atoms): 947 s on 32 vCPUs (AMD EPYC 9755).", "r²SCAN relaxation of the perfect supercell, and band edges in the primitive cell, in our DFT code (144 atoms): 14 s on 32 vCPUs (AMD EPYC)."]}